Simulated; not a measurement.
{"material": "amorphous SiO₂/largely crystalline HfO₂ with an oxide layer of 50% Ge and 50% Sr, at 3.6×10¹⁴ cations/cm²", "family": "thinner and thicker dipole layers between amorphous silica and largely crystalline hafnia", "design": {"dopant": "Sr", "codopant": "Ge", "share": 50, "cations": 4}, "added_cations_1e14_per_cm2": {"Ge": 1.81, "Sr": 1.81}, "method": "Learned potentials made this structure. NEP89 quenched the two films, and PET-MAD relaxed them, and then, with every mass set to 25 u, melted the middle of the stack at 5000 K, held it at 3200 K for 4.5 ps, cooled it to 1400 K in 9 ps and then to 100 K, and relaxed it. r²SCAN at 500 eV (PAW, Γ point, dipole correction) then relaxed it for up to 12 steps, towards 0.12 eV/Å. Atoms tagged 0 stayed where the potentials put them, and those tagged 2 moved as one body. The undoped stacks' and crystalline oxides' values were calculated beforehand in the DFT code, with the same PAW files. A threshold shift is the vacuum step of a blank, which is the same stack with a layer of HfO₂, less this stack's. The blank's layer has as many cations as this one. What HSE06 adds to the blank is taken from a blank with eight. No cell was tested for whether bonds still join the silica to the hafnia.", "check_against_measurements": "At this dose the method failed its check. With La, Al and Y, mean shifts from the blank were 0.165 V off, where predicting no shift gives 0.166, though the three came out in the measured order. From the stack with no layer, which wasn't the check's zero, they were 0.05 V off. The measured values were interpolated or scaled from other doses, and the other elements and quantities are unchecked at this one. No measured shift was compared for Ge. Measured with Sr alone, in other stacks: the most negative of five caps of unknown dose (Kirsch et al., Applied Physics Letters, 2008), whose shifts were 0.25 to 0.6 V in size (Sivasubramani et al., VLSI Symposium 2007).", "limits": "There is no silicon channel, gate metal or fixed charge, and the layer was put at the interface by hand. The potentials have no explicit long-range electrostatics. PET-MAD's energies favour large dipoles more than r²SCAN's do, so it probably exaggerates differences between layers. The slab's free faces can set its gap. The melt's height is fixed by an assumed volume for each oxide, which the added thickness mostly repeats.", "note": "This is one small glass. Its step scatters from glass to glass by 0.6 to 1.2 V, depending on the layer, so only the mean of many is a prediction. A state's shares are as the DFT code divides it among the atoms, and another division would give other shares.", "zero_of_the_shifts": "The blank only adds HfO₂ to HfO₂, which should shift nothing, yet its vacuum step lies 0.21 ± 0.05 V from that of the stack with no layer, for an unknown cause. So the zero of these shifts is unsure by about that much, and those from the blank were mostly more negative than the measured ones.", "threshold_shift_of_all_cells_V": {"mean": -0.44, "standard_error": 0.072, "cells": 128, "mean_from_the_stack_with_no_layer": -0.226}, "r2SCAN": {"vacuum_step_hafnia_less_silica_eV": -1.045, "slab_gap_eV": 3.747, "highest_filled_state_shares": {"Si": 0.01, "O": 0.95, "Hf": 0.03, "Sr": 0.0, "Ge": 0.01}, "lowest_empty_state_shares": {"Si": 0.01, "O": 0.51, "Hf": 0.32, "Sr": 0.06, "Ge": 0.1}, "threshold_shift_V": 0.114, "largest_force_left_eV_per_angstrom": 0.054, "dopants": {"Ge": {"effective_coordination_number": 3.98, "oxygen_bond_angstrom": 1.79, "share_of_its_oxygens_on_Si": 0.12, "share_of_its_oxygens_on_Hf": 0.88}, "Sr": {"effective_coordination_number": 4.53, "oxygen_bond_angstrom": 2.469, "share_of_its_oxygens_on_Si": 0.4, "share_of_its_oxygens_on_Hf": 0.7}}, "Si_O_Si_bridges": 46, "oxygens_on_one_Si": 4, "O_O_bonds": 0}, "structure_from_the_learned_potentials": {"cell_angstrom": [10.5, 10.5, 28.0], "elements": "Si O Si O O Si Si O Si O O O O Si O Si O O O O Si O Si O O Si Si Si O O O O Si O O Si O O O Si O O O Si O Si O O O O O O O Si Si O O O O O O O Si Si Si O Si O O Si O O O Hf O O O Hf Hf O Hf O O O O O O O O O O Hf O O O Hf O O O Hf O O O O O Hf O O O Hf O Hf O Hf Hf O Hf O O O O O Hf Hf O Hf Hf O O O Hf O Hf Hf O O Hf O O O Hf O Hf Hf O Sr O O O O Ge Sr Ge O", "tags": "0000110001101111111110100001111010101101010011010100110011100000000011001221112122121221222111111121221122212212212212111222111122122112212221111111111111", "positions_angstrom": [[4.75, 7.036, 8.786], [2.42, 5.132, 6.041], [0.911, 1.338, 6.306], [9.968, 1.146, 5.536], [8.151, 0.541, 12.069], [7.119, 5.465, 9.405], [4.015, 5.354, 6.418], [6.361, 6.863, 8.996], [9.177, 10.267, 5.969], [10.099, 8.07, 9.823], [5.54, 0.901, 12.459], [8.077, 5.046, 8.139], [1.112, 2.109, 16.672], [3.933, 1.091, 11.973], [5.985, 4.431, 10.024], [10.164, 8.218, 11.433], [3.413, 4.758, 10.274], [8.836, 7.66, 12.195], [4.488, 0.229, 9.238], [2.074, 8.997, 9.423], [2.004, 4.837, 9.476], [4.184, 5.686, 8.027], [3.597, 9.467, 9.908], [8.884, 2.545, 8.251], [4.571, 6.675, 5.63], [6.017, 2.934, 6.393], [1.333, 4.062, 6.634], [6.884, 1.477, 11.744], [0.882, 7.211, 11.831], [7.284, 5.641, 13.008], [3.385, 10.18, 11.365], [9.097, 10.41, 7.609], [0.832, 5.551, 11.983], [2.568, 8.235, 5.649], [4.192, 2.393, 10.914], [8.727, 3.839, 7.278], [10.412, 9.705, 12.034], [6.756, 1.422, 10.095], [7.56, 3.459, 6.189], [8.513, 6.056, 12.091], [10.188, 4.301, 6.641], [7.18, 2.96, 12.402], [1.618, 2.688, 5.799], [0.97, 7.788, 9.002], [1.698, 6.368, 9.037], [9.74, 0.716, 11.755], [4.386, 8.223, 7.726], [10.35, 1.696, 12.884], [6.209, 0.022, 7.645], [9.846, 0.941, 10.12], [0.701, 8.116, 7.467], [10.209, 9.089, 5.449], [0.887, 4.636, 10.638], [4.663, 3.958, 10.92], [6.171, 10.5, 6.015], [0.667, 1.459, 7.905], [8.206, 5.733, 10.556], [5.03, 4.319, 12.487], [4.29, 7.936, 10.092], [5.818, 1.536, 5.554], [7.659, 10.104, 5.439], [1.819, 3.884, 8.156], [4.148, 8.184, 6.104], [5.887, 1.155, 8.755], [1.2, 8.951, 6.163], [4.926, 4.071, 6.001], [9.696, 1.158, 8.495], [5.078, 9.391, 5.514], [2.093, 5.253, 12.908], [6.514, 4.238, 13.236], [1.77, 10.483, 6.175], [5.759, 2.565, 7.964], [3.962, 9.49, 16.85], [4.28, 2.39, 22.136], [0.28, 9.394, 20.548], [4.219, 4.12, 18.707], [0.614, 4.326, 14.905], [5.395, 9.481, 18.427], [6.946, 7.64, 21.034], [3.862, 5.962, 17.04], [4.282, 5.889, 22.135], [3.137, 0.641, 22.558], [7.016, 9.607, 16.948], [5.579, 7.639, 22.506], [2.027, 7.144, 15.109], [0.282, 5.892, 20.548], [5.53, 9.393, 20.55], [9.425, 7.509, 18.785], [0.327, 4.14, 22.503], [8.056, 2.39, 20.745], [8.058, 5.891, 20.743], [2.799, 4.218, 17.308], [6.722, 7.716, 18.896], [6.936, 2.079, 16.89], [6.343, 4.062, 14.818], [5.312, 5.949, 18.429], [1.522, 7.856, 18.837], [1.376, 0.597, 18.893], [8.386, 4.14, 22.556], [10.358, 5.643, 18.378], [5.527, 2.392, 20.549], [3.138, 7.641, 22.557], [1.461, 9.494, 16.802], [4.138, 0.62, 18.809], [0.277, 2.389, 20.545], [9.532, 2.389, 22.132], [3.136, 4.141, 22.561], [1.413, 5.838, 17.227], [5.578, 4.139, 22.505], [9.534, 9.389, 22.136], [6.621, 0.661, 18.989], [9.531, 5.889, 22.133], [0.33, 0.641, 22.505], [7.676, 4.28, 16.647], [1.695, 4.141, 21.032], [2.808, 9.391, 20.746], [2.748, 0.576, 17.372], [5.53, 5.89, 20.548], [6.582, 6.106, 16.84], [9.491, 8.766, 16.617], [1.35, 3.943, 18.873], [8.388, 0.642, 22.56], [4.282, 9.391, 22.135], [6.945, 0.64, 21.035], [4.239, 7.749, 18.653], [0.055, 9.25, 18.325], [8.014, 7.6, 17.308], [9.195, 0.791, 15.489], [2.805, 2.391, 20.747], [2.809, 5.889, 20.746], [5.452, 2.33, 18.457], [5.578, 0.642, 22.507], [1.694, 0.64, 21.031], [2.73, 7.663, 17.19], [3.156, 4.317, 15.307], [8.057, 9.391, 20.752], [1.697, 7.64, 21.032], [3.863, 2.285, 16.96], [8.388, 7.638, 22.56], [0.329, 7.642, 22.504], [6.944, 4.14, 21.032], [8.764, 3.423, 15.276], [10.336, 2.502, 14.81], [0.058, 2.282, 18.435], [3.066, 1.461, 13.234], [0.328, 9.07, 14.68], [9.329, 3.806, 18.105], [9.309, 0.615, 18.17], [6.693, 4.126, 18.664], [9.038, 5.893, 16.814], [8.048, 0.609, 16.834], [4.536, 2.494, 14.663], [1.958, 5.422, 14.662], [9.844, 5.274, 12.575]]}, "structure_after_r2SCAN": {"cell_angstrom": [10.5, 10.5, 28.0], "elements": "Si O Si O O Si Si O Si O O O O Si O Si O O O O Si O Si O O Si Si Si O O O O Si O O Si O O O Si O O O Si O Si O O O O O O O Si Si O O O O O O O Si Si Si O Si O O Si O O O Hf O O O Hf Hf O Hf O O O O O O O O O O Hf O O O Hf O O O Hf O O O O O Hf O O O Hf O Hf O Hf Hf O Hf O O O O O Hf Hf O Hf Hf O O O Hf O Hf Hf O O Hf O O O Hf O Hf Hf O Sr O O O O Ge Sr Ge O", "tags": "0000110001101111111110100001111010101101010011010100110011100000000011001221112122121221222111111121221122212212212212111222111122122112212221111111111111", "positions_angstrom": [[4.75, 7.036, 8.786], [2.42, 5.132, 6.041], [0.911, 1.338, 6.306], [9.968, 1.146, 5.536], [8.109, 0.351, 12.006], [7.09, 5.441, 9.389], [4.015, 5.354, 6.418], [6.361, 6.863, 8.996], [9.177, 10.267, 5.969], [10.09, 7.886, 9.846], [5.518, 0.788, 12.342], [8.077, 5.046, 8.139], [0.978, 1.418, 16.6], [3.921, 1.092, 11.847], [5.927, 4.416, 9.938], [10.116, 7.978, 11.455], [3.36, 4.734, 10.288], [8.808, 7.438, 12.278], [4.487, 0.202, 9.22], [2.044, 8.998, 9.414], [1.973, 4.838, 9.464], [4.184, 5.686, 8.027], [3.58, 9.45, 9.879], [8.884, 2.545, 8.251], [4.571, 6.675, 5.63], [6.017, 2.934, 6.393], [1.333, 4.062, 6.634], [6.891, 1.35, 11.679], [0.825, 6.987, 11.934], [7.264, 5.405, 13.145], [3.338, 10.168, 11.315], [9.097, 10.41, 7.609], [0.757, 5.312, 11.98], [2.568, 8.235, 5.649], [4.238, 2.347, 10.764], [8.727, 3.839, 7.278], [10.352, 9.477, 11.988], [6.813, 1.365, 10.042], [7.56, 3.459, 6.189], [8.44, 5.836, 12.16], [10.188, 4.301, 6.641], [7.172, 2.83, 12.31], [1.618, 2.688, 5.799], [0.97, 7.788, 9.002], [1.724, 6.378, 9.037], [9.703, 0.48, 11.694], [4.386, 8.223, 7.726], [10.348, 1.411, 12.82], [6.209, 0.022, 7.645], [9.832, 0.828, 10.092], [0.701, 8.116, 7.467], [10.209, 9.089, 5.449], [0.785, 4.58, 10.535], [4.639, 3.925, 10.855], [6.171, 10.5, 6.015], [0.667, 1.459, 7.905], [8.114, 5.618, 10.613], [5.02, 4.241, 12.413], [4.258, 7.918, 10.085], [5.818, 1.536, 5.554], [7.659, 10.104, 5.439], [1.819, 3.884, 8.156], [4.148, 8.184, 6.104], [5.887, 1.155, 8.755], [1.2, 8.951, 6.163], [4.926, 4.071, 6.001], [9.696, 1.158, 8.495], [5.078, 9.391, 5.514], [1.999, 4.829, 12.839], [6.432, 4.004, 13.225], [1.77, 10.483, 6.175], [5.759, 2.565, 7.964], [3.818, 8.737, 16.75], [4.1, 1.594, 22.038], [0.099, 8.597, 20.45], [4.055, 3.326, 18.606], [0.483, 3.703, 14.795], [5.241, 8.704, 18.32], [6.766, 6.843, 20.935], [3.692, 5.184, 16.973], [4.102, 5.092, 22.037], [2.956, -0.156, 22.46], [6.871, 8.851, 16.83], [5.399, 6.842, 22.408], [1.929, 6.433, 15.09], [0.102, 5.096, 20.449], [5.35, 8.596, 20.451], [9.236, 6.759, 18.717], [0.147, 3.343, 22.404], [7.876, 1.593, 20.646], [7.878, 5.094, 20.644], [2.634, 3.423, 17.206], [6.542, 6.96, 18.806], [6.746, 1.294, 16.736], [6.243, 3.602, 14.757], [5.131, 5.179, 18.344], [1.316, 7.031, 18.73], [1.195, -0.177, 18.795], [8.206, 3.344, 22.457], [10.226, 4.908, 18.294], [5.347, 1.595, 20.451], [2.958, 6.844, 22.459], [1.305, 8.737, 16.727], [3.964, -0.166, 18.733], [0.096, 1.592, 20.447], [9.351, 1.592, 22.034], [2.955, 3.344, 22.462], [1.255, 5.039, 17.119], [5.397, 3.343, 22.407], [9.354, 8.593, 22.038], [6.454, -0.12, 18.883], [9.351, 5.092, 22.035], [0.15, -0.155, 22.407], [7.552, 3.573, 16.603], [1.515, 3.344, 20.934], [2.628, 8.595, 20.647], [2.605, -0.192, 17.293], [5.35, 5.093, 20.45], [6.428, 5.357, 16.801], [9.341, 8.008, 16.546], [1.194, 3.165, 18.792], [8.208, -0.154, 22.462], [4.102, 8.594, 22.036], [6.765, -0.156, 20.936], [4.067, 6.987, 18.56], [-0.104, 8.491, 18.243], [7.853, 6.849, 17.235], [9.064, 0.045, 15.352], [2.625, 1.595, 20.649], [2.629, 5.093, 20.648], [5.292, 1.547, 18.364], [5.398, -0.155, 22.409], [1.514, -0.157, 20.932], [2.573, 6.893, 17.099], [3.043, 3.565, 15.216], [7.877, 8.594, 20.654], [1.516, 6.844, 20.933], [3.724, 1.5, 16.868], [8.208, 6.841, 22.461], [0.149, 6.845, 22.406], [6.764, 3.344, 20.933], [8.616, 2.696, 15.232], [10.247, 1.89, 14.785], [-0.109, 1.526, 18.361], [3.09, 1.509, 13.102], [0.127, 8.321, 14.638], [9.181, 3.064, 18.035], [9.14, -0.128, 18.042], [6.533, 3.325, 18.57], [8.898, 5.154, 16.731], [7.906, -0.148, 16.684], [4.698, 1.788, 14.704], [1.887, 4.721, 14.592], [9.777, 5.032, 12.58]]}, "run_times": ["melt and quench of 2 cells with the learned potential PET-MAD, 64 runs (154 atoms): 1,842 to 5,367 s each on 4 vCPUs (AMD EPYC, Intel Xeon).", "r²SCAN relaxation, 128 runs (154 atoms): 109 to 813 s each on 16 vCPUs (AMD EPYC, Intel Xeon).", "HSE06 single point, 4 runs (154 atoms): 447 to 645 s each on 16 vCPUs (AMD EPYC)."]}